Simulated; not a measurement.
{"formula": "C15H10Cl3NO2", "space_group": "P-1", "property": "effective masses", "method": {"name": "r²SCAN+rVV10 without spin–orbit coupling or phonons, as the bare bands' conductivity masses, averaged over each edge's carriers at 300 K", "program": "The DFT code and BoltzTraP2 26.3.1"}, "notes": ["A carrier's mass is the harmonic mean over directions.", "The distance to the next band is the least at one k-point, among the states within 0.1 eV of the edge.", "A density-of-states mass gives the effective density of states at 300 K, and can lie under the conductivity mass where a band isn't parabolic.", "Values are capped at 50 mₑ. A heavier mass is only rough, and the interpolation's noise can make it far too light.", "Coordinates of k are in the reciprocal axes of the conventional cell.", "The remaining notes are on the crystal's structure and ground state.", "In a crystal of molecules, the gap in r²SCAN+rVV10 was typically 35 to 45% narrower than by G₀W₀ in our tests."], "caution": "The crystal's structure or ground state is in some doubt; see the notes after the results.", "structure": {"cell": {"a": 7.404, "b": 9.745, "c": 10.754, "alpha": 69.12, "beta": 74.66, "gamma": 72.12}, "sites": [["C", "2i", 0.0339, 0.319, 0.1149], ["C", "2i", 0.0044, 0.8191, 0.0175], ["C", "2i", 0.1135, 0.2377, 0.0226], ["C", "2i", 0.0648, 0.7527, 0.4296], ["C", "2i", 0.1033, 0.7177, 0.5574], ["C", "2i", 0.1331, 0.6467, 0.359], ["C", "2i", 0.1631, 0.6524, 0.8335], ["C", "2i", 0.2133, 0.575, 0.6181], ["C", "2i", 0.2401, 0.5047, 0.4176], ["C", "2i", 0.2014, 0.7934, 0.9667], ["C", "2i", 0.2617, 0.546, 0.7511], ["C", "2i", 0.283, 0.4663, 0.5465], ["C", "2i", 0.2795, 0.7095, 0.8766], ["C", "2i", 0.4327, 0.9418, 0.3513], ["C", "2i", 0.4725, 0.2062, 0.5555], ["H", "2i", -0.0585, 0.8831, 0.0893], ["H", "2i", 0.0518, 0.8015, 0.611], ["H", "2i", 0.1031, 0.6744, 0.2585], ["H", "2i", 0.2657, 0.2219, -0.0182], ["H", "2i", 0.2924, 0.4218, 0.3638], ["H", "2i", 0.2798, 0.97, 0.3933], ["H", "2i", 0.2943, 0.8366, 0.9986], ["H", "2i", 0.413, 0.3111, 0.7008], ["H", "2i", 0.4329, 0.6858, 0.8385], ["H", "2i", 0.4967, 0.0297, 0.3491], ["O", "2i", 0.3873, 0.4365, 0.7979], ["O", "2i", 0.4796, 0.2095, 0.4395], ["N", "2i", 0.3875, 0.323, 0.6082], ["Cl", "2i", 0.0692, 0.0684, 0.6454], ["Cl", "2i", 0.1866, 0.3934, 0.157], ["Cl", "2i", 0.4508, 0.9452, 0.1808]], "relaxed_in": "r²SCAN+rVV10", "starting_structure": "a measured one from the Crystallography Open Database"}, "values": {"electron_mass_mₑ": 16, "electron_masses_by_direction_mₑ": {"at 8° from a": 7.0, "at 13° from c": 29, "at 11° from the normal to the ac plane": "over 50"}, "electron_density_of_states_mass_mₑ": 8.5, "effective_density_of_conduction_states_at_300_K_per_cm3": 6.3e+20, "conduction_bottom_at": "zone-boundary point k = (0, 0.5, 0.5)", "distance_to_the_next_conduction_band_eV": 0.09, "hole_mass_mₑ": 28, "hole_masses_by_direction_mₑ": {"along a": 10, "at 5° from [01−1]": "over 50", "at 6° from [1−1−1]": "over 50"}, "hole_density_of_states_mass_mₑ": 12, "effective_density_of_valence_states_at_300_K_per_cm3": 1.1e+21, "valence_top_at": "zone-boundary point k = (0.5, 0.5, 0)", "distance_to_the_next_valence_band_eV": 0.15}, "ground_state": {"method": "r²SCAN+rVV10", "program": "dft", "energy_above_hull_meV_per_atom": 282, "magnetic_order": "none"}, "notes_on_the_results": {"notes": ["Electrons, whose edge lies at the zone-boundary point k = (0, 0.5, 0.5): 6.96 mₑ at 8° from a, 29.1 at 13° from c and 66 at 11° from the normal to the ac plane, with a harmonic mean of 15.5. Their density-of-states mass, with all bands and valleys, is 8.54 mₑ. At the edge's own wavevector, the next band lies 0.25 eV higher. Among the states within 0.1 eV of the edge, that vertical distance falls to about 0.09 eV.", "Holes, whose edge lies at the zone-boundary point k = (0.5, 0.5, 0): 10.2 mₑ along a, 140 at 5° from [01−1] and 560 at 6° from [1−1−1], with a harmonic mean of 27.9. Their density-of-states mass, with all bands and valleys, is 12.3 mₑ. At the edge's own wavevector, the next band lies 0.18 eV lower. Among the states within 0.1 eV of the edge, that vertical distance falls to about 0.15 eV.", "The remaining notes are on the crystal's structure and ground state.", "The crystal's relaxation moved far from the starting structure.", "Its volume ends 7% smaller than in the measured structure from which it began. The calculation leaves out thermal and zero-point expansion."], "on_the_method": {"known_error": "We have no test on crystals of molecules or on bands as narrow as its electrons' and holes', whose masses depend strongly on the functional, and whose real carriers often hop as small polarons."}}, "run_times": {"this_property": ["r²SCAN+rVV10 single point with band energies, 4 runs (62 atoms, 18 k-points): from 28 s (bands at 46 k-points) to 85 s (bands at 320 k-points) on 16 vCPUs (Intel Xeon), summing to 4.2 min.", "BoltzTraP2, band interpolation and Boltzmann transport (62 atoms, 7 bands, 131 irreducible k-points): 3 s on 4 vCPUs (Intel Xeon).", "Together these used 67 vCPU-minutes."]}}